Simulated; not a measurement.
{"formula": "Ti5NbSn3", "space_group": "P6_3/mcm", "property": "magnetic ground state among collinear orders", "method": {"name": "r²SCAN", "program": "dft", "known_error": "On metals with no moment on V to Ni or in an f shell in our tests, it told rightly whether a magnet has a net moment or is an antiferromagnet in 4 of 7, gave moments to 7 of 18 that have no magnetic order, and made weak magnets' moments several times too large. Its competing phases and elements may have used any of our builds. Put on one zero, their energies agreed within 0.13 meV per atom in nine of ten, but about one magnetic run in fifty ended in another state."}, "notes": ["The moments are spins alone, and a site's is that within a sphere whose radius is about 0.4 of its atom's shortest bond.", "A label such as Ti1 counts that element's sites, in the structure's order.", "The values with spin–orbit coupling rest on a further run, with no atom moved and the spins started along c. All the others leave it out.", "r²SCAN can give a metal moments that are too large, or that the real one lacks, and can choose the wrong order."], "caution": "Some of these results are doubtful; see the notes after them.", "values": {"magnetic_order": "antiferromagnetic", "kind_of_order_is_decided_in_this_method": true, "net_moment_μB_per_formula_unit": 0.0, "site_moments_μB": {"Ti1": [0.66, -0.66], "Ti2": [0.46, -0.46, 0.0], "Nb": [0.15, -0.15]}, "with_spin_orbit": {"sizes_of_spin_moments_μB": {"Ti": {"from": 0.0, "to": 0.67}, "Nb": 0.15}}, "without_it_on_the_same_k_points": {"sizes_of_spin_moments_μB": {"Ti": {"from": 0.0, "to": 0.67}, "Nb": 0.15}}, "list_of_orders": [{"order": "the ground state's order (spins opposed in half of the Ti1–Ti1 pairs at 2.81 Å, all of the Ti1–Ti2 pairs at 3.09 Å, none of the Ti2–Ti2 pairs at 4.70 Å and none of the Ti1–Ti1 pairs at 4.75 Å)", "energy_meV_per_magnetic_atom": -14.5}, {"order": "spins opposed in half of the Ti1–Ti1 pairs at 2.81 Å, all of the Ti1–Ti2 pairs at 3.09 Å, all of the Ti2–Ti2 pairs at 4.70 Å and 1/3 of the Ti1–Ti1 pairs at 4.75 Å (0.2 to 0.4 μB on only 3/5 of the Ti)", "energy_meV_per_magnetic_atom": -2.0}, {"order": "spins opposed in half of the Ti1–Ti1 pairs at 2.81 Å, all of the Ti1–Ti2 pairs at 3.09 Å and 2/3 of the Ti1–Ti1 pairs at 4.75 Å (0.2 to 0.4 μB on only half of the Ti)", "energy_meV_per_magnetic_atom": -1.1}, {"order": "parallel spins (0.5 μB on only 2/5 of the Ti)", "energy_meV_per_magnetic_atom": 0}]}, "structure": {"cell": {"a": 8.23, "c": 5.627}, "sites": [["Ti", "4d", "1/3", "2/3", 0], ["Ti", "6g", 0.3307, 0, 0.25], ["Nb", "2b", 0, 0, 0], ["Sn", "6g", 0.6637, 0, 0.25]], "relaxed_in": "r²SCAN", "starting_structure": "a calculated one from the Alexandria database"}, "ground_state": {"method": "r²SCAN", "program": "dft", "energy_above_hull_meV_per_atom": 26}, "notes_on_the_results": {"notes": ["By their coarse meshes of k-points, the list's energies can be several meV off.", "Spins are opposed in half of the Ti1–Ti1 pairs at 2.81 Å and in all of the Ti1–Ti2 pairs at 3.09 Å. The spins form alternating (001) layers, 1.4 to 2.8 Å apart.", "This is the lowest state found from 14 collinear starts. The list's distances and energies, per magnetic atom, are from rougher runs with fewer k-points, on the structure relaxed from parallel spins. With the two compared states relaxed and with the full k-points, this state lies 15.6 meV per magnetic atom below parallel spins. The list leaves out further states, from −0.1 up. The atoms that count as magnetic here are 7/10 of the Ti.", "In its magnetic order, a distortion shifts atoms by up to 0.02 Å, which is averaged out in the structure that is given."]}}